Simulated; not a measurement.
{"formula": "Sr2Cu6Zn3", "space_group": "R-3c", "property": "electric field gradients and quadrupole couplings", "method": {"name": "r²SCAN", "program": "dft", "known_error": "In our tests on 74 crystals, 83 quadrupole couplings of various elements lay typically 10% from the measured ones, and within 25% four times in five, though small ones can be far off."}, "notes": ["The gradients are for atoms at rest. Vzz is the tensor's principal value of largest size. A coupling is the size of eQVzz/h, for the isotope's tabulated quadrupole moment Q (Stone, IAEA, INDC(NDS)-0833, 2021)."], "caution": "Some of these results are doubtful; see the notes after them.", "values": {"sites": {"Sr": {"Vzz_1e21_V_per_m2": 3.1, "asymmetry": 0.0, "isotope": "87Sr", "quadrupole_coupling_size_MHz": 22.9, "highest_NQR_line_MHz": 3.81}, "Cu": {"Vzz_1e21_V_per_m2": 4.0, "asymmetry": 0.73, "Vzz_axis": "at 87° to its shortest bond (to Zn)", "isotope": "63Cu", "quadrupole_coupling_size_MHz": 21.3, "highest_NQR_line_MHz": 11.6}, "Zn": {"Vzz_1e21_V_per_m2": 3.84, "asymmetry": 0.85, "isotope": "67Zn", "quadrupole_coupling_size_MHz": 11.3, "highest_NQR_line_MHz": 3.07}}}, "structure": {"cell": {"a": 7.993, "c": 20.436}, "sites": [["Sr", "12c", 0, 0, 0.0937], ["Cu", "36f", 0.0139, 0.3703, 0.3509], ["Zn", "18e", 0.1945, 0, 0.25]], "relaxed_in": "r²SCAN", "starting_structure": "a guess, made by putting other elements into another crystal's structure, and relaxing or resizing it with learned potentials"}, "ground_state": {"method": "r²SCAN", "program": "dft", "energy_above_hull_meV_per_atom": 59, "magnetic_order": "none"}, "notes_on_the_results": {"notes": ["By Löwdin's projections, Cu's d orbitals hold 9.80 electrons, and dxy + dx²−y² − (dxz + dyz)/2 − dz² is −0.01, with z along the axis of Vzz. These counts move charge from anions to cations, so they compare only between sites with like neighbours, and to about 0.03 electron. A positive imbalance makes Vzz more positive, but uneven p orbitals, which aren't counted, often outweigh it.", "At Sr and Zn, a coarser mesh of k-points may change the gradient by up to a quarter, or by 0.04 × 10²¹ V/m² where it is small.", "Where the asymmetry is near 1, Vzz's sign and axis say little."]}, "run_times": {"this_property": ["r²SCAN single point with electric field gradients, 2 runs (22 atoms): 27 s (320 k-points) and 41 s (8×8×8 k-mesh) on 16 vCPUs (Intel Xeon).", "r²SCAN single point (22 atoms, 320 k-points): 64 s on 16 vCPUs (Intel Xeon).", "Together these used 35 vCPU-minutes."]}}